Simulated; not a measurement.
{"formula": "Li3Er2BiS6", "space_group": "C2/m", "property": "relaxed structure and formation energy", "method": {"name": "r²SCAN", "program": "Our DFT code, and our DFT code for spin–orbit coupling", "known_error": "On compounds of trivalent lanthanides with 4f in the core in our tests, it missed measured volumes by 1.5% and five formation enthalpies by 0.1 eV per atom on average. Its competing phases and elements may have used any of our builds. Put on one zero, their energies agreed within 0.13 meV per atom in nine of ten, but about one magnetic run in fifty ended in another state."}, "notes": ["A learned potential took the relaxation's first steps, and DFT finished it. No distortion of lower symmetry was looked for, except any that an order of spins or orbitals brings, so the crystal may be unstable against one.", "The values with spin–orbit coupling rest on a further run, with no atom moved. All the others leave it out. In our tests on four compounds of Pb, formation energies lay 0.12 eV per atom below measured enthalpies on average without the coupling, and 0.03 below with it.", "The hull is built from a list of measured and predicted phases of these elements, in the same method. Most of those were relaxed by a learned potential and then loosely by DFT, which in a few left the potential's cell as it was.", "A label such as Li1 counts that element's sites, in the structure's order.", "Our list of phases has no other structure of this formula, so none was compared.", "Er is calculated as trivalent, with its 4f electrons held in the core, so their moment and levels are left out. Its PAW file is pslibrary's, regenerated with an added f projector that was set by agreement with VASP.", "Without spin–orbit coupling, the gap in r²SCAN of a compound of Pb, Bi or Po can be far wider than the real one, as it is in PbTe and Bi₂Te₃.", "With spin–orbit coupling a gap in r²SCAN is usually too narrow, so it needn't be nearer the real one than the gap without."], "values": {"formation_energy_eV_per_atom": -1.699, "energy_above_hull_meV_per_atom": 3, "band_gap_eV": 2.86, "gap_is_direct": false, "least_direct_gap_eV": 3.25, "density_g_per_cm3": 5.11, "volume_Å3_per_atom": 20.48, "magnetic_order_without_4f_moments": "none", "formation_energy_with_spin_orbit_eV_per_atom": -1.668, "band_gap_with_spin_orbit_eV": 2.47, "least_direct_gap_with_spin_orbit_eV": 2.57, "dimensions_of_bonding": 3, "is_polar": false, "nearest_neighbours_Å": {"Li–S": 2.68, "Er–S": 2.71, "Bi–S": 2.79}, "neighbours": {"Li1": "6 S (2 at 2.68 and 4 at 2.76 Å) [LiS₆ octahedron, angles 86 to 94°]", "Li2": "6 S (2 at 2.71, 2 at 2.72 and 2 at 2.77 Å) [LiS₆ octahedron, angles 88 to 94°]", "Er": "6 S (4 at 2.71 and 2 at 2.72 Å) [ErS₆ octahedron]", "Bi": "6 S (4 at 2.79 and 2 at 2.80 Å) [BiS₆ octahedron]", "S1": "3 Li (1 at 2.68 and 2 at 2.72 Å), 2 Er at 2.72 Å and 1 Bi at 2.80 Å", "S2": "2 Er at 2.71 Å, 3 Li (1 at 2.71, 1 at 2.76 and 1 at 2.77 Å) and 1 Bi at 2.79 Å"}, "shortest_distances_of_other_pairs_Å": {"Li–Bi": 3.81, "Li–Li": 3.82, "Li–Er": 3.83, "Er–Er": 3.9, "Er–Bi": 3.9}, "lowest_mixture_of_other_formulas": [{"formula": "LiErS2", "space_group": "R-3m", "share_of_atoms": 0.667, "formation_energy_eV_per_atom": -2.13, "structure_is_from": "the Materials Project"}, {"formula": "LiBiS2", "space_group": "R-3m", "share_of_atoms": 0.333, "formation_energy_eV_per_atom": -0.849, "structure_is_from": "the Materials Project"}], "energy_above_that_mixture_meV_per_atom": 3}, "structure": {"cell": {"a": 6.767, "b": 11.722, "c": 6.596, "beta": 110.06}, "sites": [["Li", "2a", 0, 0, 0], ["Li", "4g", 0, 0.3372, 0], ["Er", "4h", 0, 0.1671, 0.5], ["Bi", "2d", 0, 0.5, 0.5], ["S", "4i", 0.2411, 0, 0.7524], ["S", "8j", 0.2446, 0.1715, 0.2493]], "relaxed_in": "r²SCAN", "before_relaxation": {"source": "a calculated one from the Alexandria database", "space_group": "C2/m", "cell": {"a": 6.79, "b": 11.763, "c": 6.611, "beta": 110.1}, "sites": [["Li", "2a", 0, 0, 0], ["Li", "4g", 0, 0.3378, 0], ["Er", "4h", 0, 0.1671, 0.5], ["Bi", "2d", 0, 0.5, 0.5], ["S", "4i", 0.2414, 0, 0.7535], ["S", "8j", 0.244, 0.1716, 0.248]]}}, "notes_on_the_results": {"notes": ["Through its 6 S, each Li shares edges with 6 Li, 4 Er and 2 Bi, and corners with 4 Er and 2 Bi. Through its 6 S, Er shares edges with 6 Li, 3 Er and 3 Bi, and corners with 6 Li. Through its 6 S, Bi shares edges with 6 Li and 6 Er, and corners with 6 Li.", "The formation energy is relative to bcc Li, hcp Er (with weak ferromagnetic 5d moments in r²SCAN; another order or stacking of that metal may lie slightly lower), rhombohedral Bi and orthorhombic S₈.", "Formation energies here have false steps from one lanthanide to the next. The energy above the hull mostly cancels these steps. These calculations overstate the lanthanides' contraction. In our r²SCAN tests against measured cells, insulators' volumes were typically 2% too large with Pr or Nd and 1 to 2% too small with Dy to Tm, against 0.5% too large with Y, La or Lu.", "No moments survive from a start with parallel spins.", "The band gap is indirect, from a point near k = (0.23, 0.04, 0.26) to the zone-boundary point k = (0, 1, 0). The least direct gap lies at a point near k = (0, 0.86, 0). Here k is in the reciprocal axes of the conventional cell.", "The earlier builds can't add it with PAW files that hold 4f electrons in the core. The two runs' gaps are 2.46 eV with the coupling and 2.85 eV without it, and the gap that is given adds that change to the ground state's own."]}, "run_times": {"relaxation_and_ground_state": ["The learned potential PET-OMat, first guess at the structure, which DFT may not use (12 atoms): 10 s on 4 vCPUs (AMD EPYC).", "Our DFT code, r²SCAN single point, 2 runs (12 atoms): 20 s (36 k-points, spin-polarised) and 30 s (180 k-points) on 4 vCPUs (Intel Xeon).", "Our DFT code, r²SCAN relaxation (12 atoms, 36 k-points, 6 steps): 33 s on 4 vCPUs (Intel Xeon).", "Our DFT code, r²SCAN single point with band energies (12 atoms, 36 k-points, bands at 98 k-points): 8 s on 16 vCPUs (Intel Xeon).", "Our DFT code, r²SCAN single point with band energies, 2 runs (12 atoms, 36 k-points): 18 s (bands at 39 k-points) and 18 s (bands at 27 k-points) on 4 vCPUs (Intel Xeon).", "Our DFT code, r²SCAN single point with band energies (12 atoms, 3×3×3 k-mesh, bands at 13 k-points): 13 s on 4 vCPUs (Intel Xeon).", "Our DFT code, r²SCAN+SOC single point with band energies (12 atoms, 3×3×3 k-mesh, bands at 13 k-points, with a search for the band edges over many further k-points): 38 s on 4 vCPUs (Intel Xeon).", "Together these used 14 vCPU-minutes."]}}